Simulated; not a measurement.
{"formula": "InSb", "space_group": "P6_3mc", "property": "band gap", "method": {"name": "HSE06, without phonons or spin–orbit coupling, but for the values that name the coupling", "program": "dft"}, "notes": ["The change that spin–orbit coupling makes to the gap is from HSE06 made self-consistent with it.", "The gap with the coupling is the one to compare with measurement.", "In our tests on 16 gaps under 4 eV, HSE06 with the coupling was 0.2 eV narrower than measured on average, and it can be 1 eV narrower in an ionic crystal.", "The remaining notes are on the crystal's structure and ground state.", "A real form can lie above another if it is made at high pressure or temperature. DFT can also misrank two forms, as r²SCAN puts rutile above anatase, and hcp Co above bcc."], "caution": "Some of these results are doubtful; see the notes after them.", "values": {"band_gap_eV": 0.37, "gap_type": "direct", "valence_top_at": "Γ", "conduction_bottom_at": "Γ", "least_direct_gap_eV": 0.37, "band_gap_with_spin_orbit_eV": 0.11, "least_direct_gap_with_spin_orbit_eV": 0.11}, "measured": ["Measured on InSb (ZnS type, F-43m): band gap 0.17 eV (298 K).", "Measured on InSb (zincblende, F-43m): band gap 0.17 eV (300 K).", "Measured on InSb (cubic, F-43m): band gap 0.18 eV (300 K).", "Measured on InSb (sphalerite, F-43m): band gap 0.17 eV (300 K, direct)."], "structure": {"cell": {"a": 4.598, "c": 7.575}, "sites": [["In", "2b", "1/3", "2/3", 0], ["Sb", "2b", "1/3", "2/3", 0.3738]], "relaxed_in": "r²SCAN+rVV10", "starting_structure": "a calculated one from the Materials Project"}, "ground_state": {"method": "r²SCAN+rVV10", "program": "dft", "energy_above_hull_meV_per_atom": 9, "band_gap_eV": 0.13, "band_gap_with_spin_orbit_eV": 0.0, "magnetic_order": "none"}, "notes_on_the_results": {"notes": ["In so narrow a gap the coupling may have inverted the bands, which this calculation doesn't check.", "The remaining notes are on the crystal's structure and ground state.", "The crystal lies 9 meV per atom above another structure of this formula, a measured one (COD 1538815) in space group F-43m."], "on_the_method": {"known_error": "In our tests on 27 semiconductors to which it gave under 1 eV, HSE06 missed the measured gap by 0.2 eV on average."}}, "run_times": {"this_property": ["HSE06 single point (4 atoms, 144 k-points): 13 s on 16 vCPUs (AMD EPYC).", "HSE06 single point with band energies, 2 runs (4 atoms, 144 k-points, bands at 3 k-points): 21 to 22 s each on 16 vCPUs (AMD EPYC).", "HSE06+SOC single point (4 atoms, 144 k-points): 2.3 min on 16 vCPUs (AMD EPYC).", "HSE06+SOC single point with band energies, 2 runs (4 atoms, 144 k-points, bands at 3 k-points): 2.7 to 2.8 min each on 16 vCPUs (AMD EPYC).", "Together these used 2.3 vCPU-hours."]}}